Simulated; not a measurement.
{"property": "migration barrier of a dopant or an impurity", "host": "Ir", "host_structure": "fcc", "guest": "Al", "defect": "Al on a site of Ir, paired with a vacancy of Ir", "definition": "The highest point of the lowest path that was found on which the guest can travel without end in at least one direction, counted from the defect's lowest form (a form is a relaxed local minimum). As for diffusion in equilibrium, the path needn't pass through that form, though a guest that starts there has to get out of it first. Only paths on which the vacancy stays within 3.9 Å of the guest's site count, so the path has any way that the vacancy needs round the guest as well as their exchange. It leaves out the energy to form the vacancy.", "method": "Plane-wave PAW DFT in our DFT code, on the host's r²SCAN lattice, with the supercell fixed and all atoms free. Forms were relaxed from many starts and joined by climbing-image elastic bands, in r²SCAN at 420 eV, in 108 sites with 2×2×2 k-points. In all it took 7 relaxations and 8 bands in r²SCAN. r²SCAN's barrier is from single points on the deciding structures, at 520 eV with 4×4×4 k-points. It has no spin polarisation. There is no zero-point, thermal, spin–orbit or added dispersion term.", "known_errors": "r²SCAN missed 10 measured activation energies of solutes in Cu and Al by 0.23 eV on average (at worst 0.56 too low). No other host was checked. The search can miss a lower form or path. A second one, with other random starts and twice the effort, moved 3 of 97 barriers by over 0.1 eV. VASP, on the same structures, came within 0.02 eV of 18 r²SCAN barriers of closed-shell defects in hosts with a gap, on average, and 0.11 at worst.", "migration_barrier_eV": {"r2SCAN": 2.38}, "r2SCAN_barrier_is_for_travel": "in all three dimensions", "highest_hop_in_which_the_guest_moves": {"top_over_the_lowest_form_eV": {"r2SCAN": 0.68}, "top_over_its_own_lower_end_in_r2SCAN_as_relaxed_eV": 0.73}, "diffusion_by_thermal_vacancies": {"about": "The activation energy is the formation energy, less the binding (positive if they attract), plus the migration barrier, all in r²SCAN.", "r2SCAN_vacancy_formation_eV": 1.58, "r2SCAN_binding_of_the_lowest_pair_eV": -0.07, "r2SCAN_activation_energy_eV": 4.03}, "directions": {"about": "These are r²SCAN's as relaxed, and those by extent count from form A. Directions and planes are in the conventional cell, and stand for their equivalents, which together may span more dimensions than one path does. All but the lowest had a lighter search, and so are upper bounds.", "r2SCAN_barriers_by_extent_of_travel_eV": {"in all three dimensions": 2.48}}, "path": {"about": "Structures and energies here are r²SCAN's as relaxed, before the final single points, and energies count from form A. A letter stands for all of a form's copies by symmetry, and a hop may be taken either way. Up to five of the lowest forms are listed, with those on the path. Other atoms than those named may lie well off their sites.", "forms": {"A": {"r2SCAN_energy_eV": 0.0, "is": "Al on a site of Ir, with a site of Ir empty 2.7 Å from its own. Nearest to the guest are 11 Ir at 2.66 to 2.81 Å."}, "B": {"r2SCAN_energy_eV": 0.17, "is": "Al on a site of Ir, with a site of Ir empty 3.8 Å from its own. Nearest to the guest are 12 Ir at 2.70 to 2.73 Å."}}, "hops": [{"hop": 1, "between": ["A", "A"], "largest_moves": "Ir by 2.7 Å", "r2SCAN_energies_along_it_eV": [0.0, 0.45, 1.86, 2.48, 2.07, 1.16, 0.46, 0.0], "is_the_highest": true}, {"hop": 2, "between": ["A", "A"], "largest_moves": "Al by 2.5 Å", "r2SCAN_energies_along_it_eV": [0.0, 0.2, 0.6, 0.73, 0.58, 0.2, 0.0]}], "a_sequence_of_hops_that_repeats": [1, 2], "at_the_highest_saddle": "Nearest to the guest are 11 Ir at 2.42 to 2.87 Å."}, "r2SCAN_as_relaxed_by_sites_in_the_supercell_eV": {"108": 2.48}, "structures": {"about": "The cells are the host's r²SCAN ones. The atoms are those within 4.5 Å of the guest, in Å from it, as r²SCAN relaxed them. The saddle needn't lie beside the lowest form.", "space_group": "Fm-3m (225)", "conventional_cell_ang": [[3.844, 0.0, 0.0], [0.0, 3.844, 0.0], [0.0, 0.0, 3.844]], "supercell_ang": [[0.0, 0.0, 11.533], [11.533, 0.0, 0.0], [0.0, 11.533, 0.0]], "lowest_form": ["Al 0.00 0.00 0.00", "Ir 1.84 -0.06 1.92", "Ir 1.84 -0.06 -1.92", "Ir -0.06 1.84 1.92", "Ir -0.06 1.84 -1.92", "Ir -1.97 1.84 0.00", "Ir 1.84 -1.97 0.00", "Ir -0.08 -1.99 1.91", "Ir -0.08 -1.99 -1.91", "Ir -1.99 -0.08 1.91", "Ir -1.99 -0.08 -1.91", "Ir -1.99 -1.99 0.00", "Ir 3.73 -0.05 0.00", "Ir -0.05 3.73 0.00", "Ir -0.08 -0.08 3.83", "Ir -0.08 -0.08 -3.83", "Ir -0.08 -3.91 0.00", "Ir -3.91 -0.08 0.00"], "highest_saddle": ["Al 0.00 0.00 0.00", "Ir 2.02 0.95 0.95", "Ir -1.74 -1.87 0.07", "Ir -1.74 0.07 -1.87", "Ir 0.20 -1.85 -1.85", "Ir -1.72 0.06 2.00", "Ir -1.72 2.00 0.06", "Ir 0.22 -1.84 2.01", "Ir 0.22 2.01 -1.84", "Ir 2.12 -1.75 0.13", "Ir 2.12 0.13 -1.75", "Ir 0.09 2.03 2.03", "Ir -3.64 0.07 0.07", "Ir 0.21 -3.75 0.07", "Ir 0.21 0.07 -3.75", "Ir 0.20 0.06 3.90", "Ir 0.20 3.90 0.06", "Ir 4.16 0.03 0.03", "Ir -3.64 -1.86 -1.86"]}, "warnings_in_any_run_including_those_set_aside": {"cutoff_below_recommended": "The cutoff of 420 eV is below the recommended 500 eV."}, "run_times": ["a stretch of the search, which is many r²SCAN relaxations and elastic bands, in our DFT code, 2 runs (107 atoms): 1,627 to 6,579 s each on 16 vCPUs (AMD EPYC).", "r²SCAN single point, at the higher cutoff and on the finer mesh, in our DFT code, 4 runs (107 atoms): 365 to 526 s each on 16 vCPUs (AMD EPYC).", "r²SCAN relaxation and single point of a cell without the pair, in our DFT code, 3 runs (107 to 108 atoms): 458 to 623 s each on 16 vCPUs (AMD EPYC)."]}